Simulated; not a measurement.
{"formula": "Mg2UTeO8", "space_group": "Cmmm", "property": "refractive index and optical absorption", "method": {"name": "r²SCAN by independent particles, moved to HSE06's gap, without excitons, local fields, phonons or spin–orbit coupling", "program": "dft", "known_error": "In our tests on 54 crystals with direct gaps over 1.2 eV, it missed the refractive index measured below the gap by 3% on average, while Abbe numbers were about a quarter too high, and absorption near the edge was often only half the measured."}, "notes": ["The onsets share the error of HSE06's gap. In our three tests on gaps that end in an empty f level, HSE06 without spin–orbit coupling lay 0 to 1.1 eV above the measured optical gap.", "The remaining notes are on the crystal's structure and ground state.", "Where empty 5f levels set the gap, that in r²SCAN can be far narrower than a hybrid functional's, and we haven't tested it against measurement.", "With spin–orbit coupling a gap in r²SCAN is usually too narrow, so it needn't be nearer the real one than the gap without."], "caution": "Some of these results are doubtful; see the notes after them.", "values": {"refractive_index_at_long_wavelengths": 1.98, "electronic_permittivity": 3.9, "refractive_index_at_589_nm": 2.03, "refractive_index_at_589_nm_by_polarisation": {"along a": 2.06, "along b": 1.87, "along c": 2.13}, "birefringence_at_long_wavelengths": 0.23, "birefringence_at_589_nm": 0.259, "abbe_number": 25, "onset_of_direct_absorption_at_1_per_μm_eV": 3.49, "onset_above_band_gap_eV": 0.22, "onset_of_direct_absorption_at_10_per_μm_eV": 4.0, "direct_absorption_at_589_nm_per_μm": 0, "efficiency_of_an_ideal_solar_cell_0.5_μm_thick_by_direct_absorption_percent": 1.1}, "structure": {"cell": {"a": 6.44, "b": 6.71, "c": 6.559}, "sites": [["Mg", "4k", 0, 0, 0.2688], ["U", "2b", 0.5, 0, 0], ["Te", "2c", 0.5, 0, 0.5], ["O", "4g", 0.2012, 0, 0], ["O", "4h", 0.2107, 0, 0.5], ["O", "8n", 0, 0.3089, 0.2719]], "relaxed_in": "r²SCAN", "starting_structure": "a calculated one from the Alexandria database"}, "ground_state": {"method": "r²SCAN", "program": "dft", "energy_above_hull_meV_per_atom": 40, "magnetic_order": "none"}, "notes_on_the_results": {"notes": ["Every transition is moved up by 1.60 eV, which makes the least direct gap 3.42 eV, as in HSE06. The band gap in HSE06 is 3.27 eV, and without phonons nothing is absorbed between the two.", "The transition across r²SCAN's least direct gap, at Γ, is weak: its Kane energy 2|p|²/m is 0.04 eV, as a mean over polarisations (0.00 along a, 0.11 along b and 0.00 along c). No transition at that point up to 3.0 eV higher has a mean Kane energy of 1 eV.", "Some polarisation reaches 1 per μm at 3.42 eV, and at 4.07 eV all of them do, a spread of 0.64 eV. By axis, it is first reached at 4.07 eV along a, 3.42 eV along b and 3.65 eV along c. In between, the strongest absorption falls back to 1.2 per μm, at 3.75 eV.", "Up to 10 eV, the mean ε₂, smoothed by 0.1 eV, has peaks of 1.6 at 4.1 eV, 2.6 at 6.4 eV, 2.9 at 7.1 eV and 3.5 at 8.4 eV.", "With an empty 5f shell, the real absorption can begin far under HSE06's gap. UO₃'s begins about 1 eV under it (Wei et al., Chem. Sci. 16, 6744, 2025), and uranyl salts absorb from 2.5 eV (Skrodzki et al., Sci. Rep. 8, 11629, 2018), though our HSE06 gives UO₂F₂ a gap of 5.0 eV. If p, d or f levels of uranium and Te form a band edge, spin–orbit coupling mixes them, which can brighten a weak or forbidden transition, though not one that parity forbids, and can shrink the spread between polarisations. r²SCAN misplaces the f levels of uranium, so the transitions from or to them are unreliable.", "Spin–orbit coupling, which is left out, narrows the least direct gap by 0.19 eV, and may move the onsets by as much."]}, "run_times": {"this_property": ["HSE06 single point (12 atoms, 64 k-points): 16 s on 16 vCPUs (AMD EPYC).", "r²SCAN single point with independent-particle optics (12 atoms, 108 k-points, 94 bands, k·p interpolation between the k-points): 36 s on 4 vCPUs (Intel Xeon).", "r²SCAN single point with independent-particle optics (12 atoms, 108 k-points, 1 k-point for the optics, 29 empty bands): 25 s on 4 vCPUs (Intel Xeon).", "Together these used 8.3 vCPU-minutes."]}}